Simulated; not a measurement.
{"formula": "WO3", "space_group": "Pbcn", "property": "Seebeck coefficient against doping and temperature", "of": {"carriers": "holes"}, "method": {"name": "Boltzmann equation at a constant relaxation time, on HSE06's bands with spin–orbit coupling, as our own script fitted them to its levels and r²SCAN's", "program": "The DFT code and BoltzTraP2 26.3.1"}, "notes": ["BoltzTraP2 interpolated the bands from 190 k-points that symmetry leaves distinct, and misses further points near the edges by about 2 meV.", "Each mass is that of one parabolic band with as many holes and the same conductivity or Seebeck coefficient.", "The values without an axis are for grains of all orientations side by side.", "While one sign of carrier conducts, the coefficient depends on how the relaxation time changes with energy, and not on its length. The second set of values has scattering in proportion to the density of states, which in doped crystals missed measurements by more, nearly always falling short, and sometimes had the wrong sign.", "Doping only moves the Fermi level in the static crystal's bands, which is crude at 10²¹ per cm³. Phonon drag and polarons are left out, and whether the crystal can be so doped or so heated isn't calculated.", "The remaining notes are on the crystal's structure and ground state.", "A measured crystal that otherwise matches it is reported with a distortion to a lower symmetry, which the calculated one lacks.", "The gap in r²SCAN is typically 20 to 30% too narrow, by our tests."], "caution": "Some of these results are doubtful; see the notes after them.", "values": {"net_doping_per_cm3": [1e+18, 1e+19, 1e+20, 1e+21], "seebeck_coefficient_microvolt_per_K": {"300 K": [750, 552, 355, 167], "600 K": [833, 635, 437, 242], "900 K": [871, 673, 474, 277]}, "seebeck_coefficient_with_scattering_by_density_of_states_microvolt_per_K": {"300 K": [680, 482, 292, 132], "600 K": [793, 595, 398, 211], "900 K": [846, 648, 450, 257]}, "seebeck_coefficient_by_axis_microvolt_per_K": {"a": {"300 K": [751, 553, 356, 172], "600 K": [839, 641, 443, 248], "900 K": [870, 672, 474, 275]}, "b": {"300 K": [787, 589, 393, 206], "600 K": [870, 672, 474, 275], "900 K": [901, 703, 504, 304]}, "c": {"300 K": [737, 538, 341, 150], "600 K": [810, 611, 413, 218], "900 K": [850, 652, 454, 257]}}, "conductivity_over_relaxation_time_1e18_per_ohm_m_s": {"300 K": [0.01, 0.1, 1.0, 10], "600 K": [0.01, 0.1, 1.0, 10], "900 K": [0.0098, 0.098, 0.98, 9.8]}, "conductivity_over_relaxation_time_by_axis_1e18_per_ohm_m_s": {"a": {"300 K": [0.0067, 0.067, 0.67, 6.7], "600 K": [0.007, 0.07, 0.7, 7.1], "900 K": [0.007, 0.07, 0.7, 7.0]}, "b": {"300 K": [0.0059, 0.06, 0.6, 6.8], "600 K": [0.0082, 0.082, 0.82, 8.8], "900 K": [0.0094, 0.094, 0.95, 9.8]}, "c": {"300 K": [0.017, 0.17, 1.7, 17], "600 K": [0.015, 0.15, 1.5, 14], "900 K": [0.013, 0.13, 1.3, 13]}}, "fermi_level_below_the_valence_band_top_eV": {"300 K": [-0.15, -0.09, -0.03, 0.05], "600 K": [-0.36, -0.25, -0.12, 0.01], "900 K": [-0.6, -0.42, -0.24, -0.05]}, "conductivity_mass_in_electron_masses": {"300 K": [2.8, 2.8, 2.8, 2.8], "600 K": [2.8, 2.8, 2.8, 2.8], "900 K": [2.9, 2.9, 2.9, 2.9]}, "seebeck_mass_in_electron_masses": {"300 K": [7.3, 7.3, 7.3, 7.2], "600 K": [6.9, 6.9, 6.9, 6.9], "900 K": [6.2, 6.2, 6.2, 6.1]}, "highest_power_factor_over_relaxation_time_1e10_W_per_m_K2_s": {"300 K": 28, "600 K": 59, "900 K": 75}, "doping_at_that_power_factor_per_cm3": {"300 K": 1e+21, "600 K": 1e+21, "900 K": 1e+21}, "seebeck_coefficient_at_that_power_factor_microvolt_per_K": {"300 K": 167, "600 K": 242, "900 K": 277}, "gap_of_these_bands_eV": 2.83}, "structure": {"cell": {"a": 7.338, "b": 7.769, "c": 7.58}, "sites": [["W", "8d", 0.2482, 0.2181, 0.0279], ["O", "8d", 0.0004, 0.2206, 0.9655], ["O", "8d", 0.2144, 0.2424, 0.2594], ["O", "8d", 0.2181, 0.4948, 0.0122]], "relaxed_in": "r²SCAN", "starting_structure": "a calculated one from the Materials Project"}, "ground_state": {"method": "r²SCAN", "program": "dft", "energy_above_hull_meV_per_atom": 0, "magnetic_order": "none"}, "notes_on_the_results": {"notes": ["The bands are r²SCAN's, corrected by a fit to HSE06's own levels at 38 k-points. Near the edges the fit misses a point that is left out of it by about 2 meV, on average.", "The bands have a gap of 2.83 eV, against a gap of 1.94 eV in r²SCAN with spin–orbit coupling.", "Within 0.3 eV of their top, the valence bands have maxima at Γ (one valley, shared by 2 bands), at Γ (one valley, 0.04 eV lower), at Γ (one valley, 0.10 eV lower), at Γ (one valley, 0.12 eV lower) and further off at other points. Valleys with a barrier of under 15 meV between them count as one.", "The highest power factor is sought among the dopings of 10¹⁷ to 10²¹ per cm³ that give the coefficient the carriers' own sign, and leave the Fermi level within 0.5 eV of the gap. At 300, 600 and 900 K it is still rising at one of those limits."], "on_the_method": {"known_error": "In our only tests with gaps over 1 eV in r²SCAN, on three oxides and TiCoSb, whose gaps reach 2.2 eV, it fell short of all 14 measured coefficients, typically by a third."}}, "run_times": {"this_property": ["r²SCAN+SOC single point with band energies, 7 runs (32 atoms, 3×3×3 k-mesh): from 23 s (bands at 9 k-points) to 1.7 min (bands at 56 k-points) on 16 vCPUs (AMD EPYC), summing to 6.0 min.", "Gaussian-process model of a hybrid's correction to the bands, 3 runs: 2 to 3 s each on 4 vCPUs (AMD EPYC), summing to 7 s.", "HSE06+SOC single point with band energies, 5 runs (32 atoms, 3×3×3 k-mesh, bands at 6 k-points, light settings): 5.6 to 7.7 min each on 16 vCPUs (AMD EPYC), summing to 34 min.", "BoltzTraP2, band interpolation and Boltzmann transport (32 atoms, 29 bands, 190 irreducible k-points): 6 s on 4 vCPUs (AMD EPYC).", "BoltzTraP2, band interpolation and search for valleys (32 atoms, 29 bands, 190 irreducible k-points): 3 s on 4 vCPUs (AMD EPYC).", "Together these used 11 vCPU-hours."]}}